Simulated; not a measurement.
{"formula": "Ba8Al10O5(BO3)12", "space_group": "P-1", "property": "point defect", "of": {"defect": "B vacancy", "site": ["B", "2i", 0.0685, 0.426, 0.3344]}, "method": {"name": "HSE06 supercell at one k-point, with the atoms held where r²SCAN left them after a search in PBEsol, and corrected for its size", "program": "VASP 6.6.1, with our DFT code for the band gap and the permittivities, and pydefect 0.10.1 for the correction"}, "notes": ["VASP then ran HSE06 on six of the defect's structures and on the perfect cell, with the atoms held. Those are the states that were stable in r²SCAN or might become so, and the hybrid hasn't tested any other charge. The valence-band top is the perfect cell's highest level, moved by r²SCAN's step from its k-point to the true top, and the gap of 6.2 eV is HSE06's by our DFT code.", "At a charge of −1 or above, the vacancy's holes can bond the anions around it in many ways. So further starting structures brought those anions together, or moved one towards the empty site. The most promising new structures, if any, were also relaxed in r²SCAN, and count where it finds them clearly lower. A still lower one isn't ruled out.", "Only the nearest neighbours are listed, so longer bonds may be left out.", "The remaining notes are on the crystal's structure and ground state.", "The gap in r²SCAN is typically 20 to 30% too narrow, by our tests."], "caution": "Some of these results are doubtful; see the notes after them.", "values": {"host_band_gap_eV": 6.25, "stable_charges": [1, -1, -2, -3], "transition_levels": [{"charges": "+1/-1", "above_valence_band_eV": 2.61, "below_conduction_band_eV": 3.64}, {"charges": "-1/-2", "above_valence_band_eV": 3.4, "below_conduction_band_eV": 2.84}, {"charges": "-2/-3", "above_valence_band_eV": 3.81, "below_conduction_band_eV": 2.44}]}, "structure": {"cell": {"a": 9.255, "b": 9.823, "c": 11.109, "alpha": 76.17, "beta": 73.37, "gamma": 78.04}, "sites": [["Ba", "2i", 0.2764, 0.448, 0.8558], ["Ba", "2i", 0.2891, 0.5565, 0.443], ["Ba", "2i", 0.2897, 0.072, 0.4465], ["Ba", "2i", 0.3041, 0.9251, 0.8476], ["Al", "2i", 0.0481, 0.1605, 0.0073], ["Al", "2i", 0.0797, 0.292, 0.7068], ["Al", "2i", 0.0839, 0.7888, 0.7035], ["Al", "2i", 0.3696, 0.863, 0.2045], ["Al", "2i", 0.3973, 0.3659, 0.1866], ["B", "2i", 0.0605, 0.9243, 0.3369], ["B", "2i", 0.0685, 0.426, 0.3344], ["B", "2i", 0.3195, 0.151, 0.0915], ["B", "2i", 0.3823, 0.6585, 0.0601], ["B", "2i", 0.401, 0.2154, 0.6562], ["B", "2i", 0.4035, 0.7153, 0.645], ["O", "1a", 0, 0, 0], ["O", "2i", 0.0344, 0.562, 0.3595], ["O", "2i", 0.0372, 0.0622, 0.3529], ["O", "2i", 0.053, 0.6355, 0.6663], ["O", "2i", 0.0594, 0.1353, 0.6659], ["O", "2i", 0.0593, 0.2857, 0.8665], ["O", "2i", 0.0746, 0.7686, 0.8643], ["O", "2i", 0.2041, 0.8472, 0.3304], ["O", "2i", 0.214, 0.3568, 0.3209], ["O", "2i", 0.2408, 0.1173, 0.0185], ["O", "2i", 0.2741, 0.3138, 0.6346], ["O", "2i", 0.2756, 0.8153, 0.6274], ["O", "2i", 0.3243, 0.2898, 0.0887], ["O", "2i", 0.3624, 0.7981, 0.0747], ["O", "2i", 0.3814, 0.554, 0.1672], ["O", "2i", 0.3953, 0.0429, 0.1674], ["O", "2i", 0.4039, 0.6351, 0.939], ["O", "2i", 0.4217, 0.5838, 0.6215], ["O", "2i", 0.4371, 0.0916, 0.6162], ["O", "2i", 0.4831, 0.2482, 0.7308], ["O", "2i", 0.4957, 0.2475, 0.3013]], "relaxed_in": "r²SCAN", "starting_structure": "a calculated one from the Materials Project"}, "ground_state": {"method": "r²SCAN", "program": "our DFT code", "energy_above_hull_meV_per_atom": 0, "magnetic_order": "none"}, "notes_on_the_results": {"notes": ["Charges from +3 to −3 were calculated, in a supercell of 71 atoms whose images lie 9.3 Å apart. There, at one mean-value k-point, away from Γ, VASP relaxed 44 defect structures with PBEsol, and then, with r²SCAN, the best at each charge that the defect held. A relaxation stops, often at its first step in the second functional, once it is predicted to gain under 4 meV more in the first or 8 meV in the second, and that gain is counted. One that runs out of steps may have up to 50 meV left. The size correction (after Kumagai and Oba) uses a static permittivity of 7.8 to 8.7 by axis. Of three sites it is on the one that is lowest at a charge of −3, by 0.47 and 0.56 eV in PBEsol. Its other charges were started only there, and on another site its levels may differ. Of the six sites that B has, only three were calculated.", "As the Fermi level rises through the gap, the defect's charge goes from +1 to −1, then −2, then −3. (+1/−1) lies 2.61 eV above the valence-band top and 3.64 eV below the conduction-band bottom. It takes more than one electron at once (negative U), and there the charge 0 lies 0.21 eV higher. (−1/−2) lies 3.40 eV above the valence-band top and 2.84 eV below the conduction-band bottom. (−2/−3) lies 3.81 eV above the valence-band top and 2.44 eV below the conduction-band bottom.", "Counting from the valence-band top, the study from r²SCAN's energies, in the same gap, has (+2/+1) at 0.44 eV; (+1/−1) at 2.53 eV; (−1/−2) at 3.20 eV; (−2/−3) at 3.84 eV. Not all of that study's levels are settled.", "At a charge of −3, one O atom nearby moves 1.4 Å away from the site, and then has 1 B at 1.55 Å and 1 Al at 1.73 Å. At a charge of −2, with one unpaired electron and 81% of the atoms' spin on one O, one O atom nearby moves 1.4 Å away from the site, and then has 1 B at 1.56 Å and 1 Al at 1.74 Å. At a charge of −1, one O atom nearby moves 2.9 Å, into the empty site, and then has 1 O at 1.49 Å and 1 Al at 1.76 Å, while one other O atom moves 2.1 Å away from the site. At a charge of +1, one O atom nearby moves 1.5 Å, into the empty site, and then has 2 O at 1.44 to 1.47 Å.", "At a charge of +2, HSE06 leaves a force of 2.1 eV/Å, net of any in the perfect cell, on an atom of a localised state that misses being stable by 0.09 eV, so that state might gain up to some tenths of an eV by relaxing.", "HSE06 often makes so wide a gap too narrow, by a few tenths of an eV or, in the widest, by over 2 eV, so levels may lie further from one edge or both than is given, and one just inside the true gap may be missed."], "on_the_method": {"known_error": "This sort of defect wasn't checked systematically, but donors' levels deeper than 0.1 eV were 0.3 eV from measured ones on average, and anion vacancies' 0.5 eV."}}, "run_times": {"this_property": ["Our DFT code, r²SCAN single point (71 atoms, 12 k-points): 17 s on 16 vCPUs (AMD EPYC).", "Our DFT code, HSE06 single point with band energies (71 atoms, 6 k-points, bands at 3 k-points): 6.1 min on 32 vCPUs (AMD EPYC).", "Our DFT code, r²SCAN single point with band energies (71 atoms, 36 k-points, bands at 4 k-points): 32 s on 16 vCPUs (AMD EPYC).", "Our DFT code, r²SCAN DFPT Γ-point phonons, permittivity and Born charges with their ground state (71 atoms, 12 k-points, further k-points of its own for the field's response): 5.9 min on 16 vCPUs (AMD EPYC).", "pydefect, finite-size charge corrections, 53 runs: 2 to 5 s each on 4 vCPUs (AMD EPYC), summing to 2.3 min.", "Its runs, timed or not, include those on the perfect crystal, and the semilocal search for the defect's structures."]}}